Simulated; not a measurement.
{"fragment": "CH3N(CH)CH", "formula": "C3H5N", "face": "Ni(111)", "about": "Part of a network of reactions for the thermal atomic layer deposition of Ni on itself. The slab was cut from the crystal at rev-vdW-DF2's lattice (a = 3.497 Å), and is 6.1 Å thick, with its lowest 50% of atoms held. It's a magnet in rev-vdW-DF2, with up to 0.7 μB on an atom, and the learned potentials that proposed its structures take no spin. In rev-vdW-DF2's tests of this slab with Cl, CO and an adatom, a finer k-mesh than the energies' moved an energy of adsorption by up to 0.01 eV (0.8%), a wider cell (where the site was the same) by 0.007 eV (0.4%), and more held layers by 0.01 eV (0.6%), where the percentages are of those energies' mean size. r²SCAN+rVV10 makes the clean slab a stronger magnet than rev-vdW-DF2 does (0.81 μB an atom against 0.65), and can stand apart on it: counted from CH₄ and H₂, it puts a C atom 0.48 eV higher, against at most 0.13 on the pure metals without spin.", "method": "Plane-wave PAW DFT. rev-vdW-DF2 made the structures and vibrations, from starts that learned potentials proposed, and r²SCAN+rVV10, optB88-vdW and RPBE are single points on those structures. optB88-vdW is close kin to rev-vdW-DF2, so their agreement shows little, and RPBE has no dispersion, so it binds large fragments too weakly. A star marks what is adsorbed. Each fragment is alone in its cell on a clean face, where a film that grows is crowded and rough. Energies are electronic, with no zero-point energy unless they say so. The slab is Ni64, with its lowest 32 atoms held, in a cell of 0.85 nm² by 22.5 Å, with a dipole correction. Its k-mesh is 2×2 shifted for structures and 3×3 shifted for energies, which are extrapolated from a Gaussian smearing of 0.2 eV. Each energy had a search for lower electronic states. rev-vdW-DF2's also tested for a magnet, and the other methods have spin only where it found one. Free molecules and solids were relaxed in rev-vdW-DF2 too, in cells and meshes of their own, and each method has one cutoff for them and the slab. Atoms count as bonded within 1.22 times the sum of their covalent radii plus 0.1 Å, and hollows of different stacking aren't told apart. Wavenumbers are with the slab held still, so by the reduced mass the stretch of a bond to one of its atoms is too low, by up to about half where that atom is much the lighter.", "search": "The learned potential PET-MAD relaxed 112 starts, which were made by docking it at random sites. It then tried 64 changes to the lowest. Another learned potential relaxed 144 more starts. DFT relaxed 5 of the proposed structures.", "known_errors": ["Against 9 binding energies of H, O and small molecules on Ru, Rh and Ir, derived from measurements, the mean absolute error was 0.33 eV (29% of the mean size) in rev-vdW-DF2, 0.49 (43%) in r²SCAN+rVV10, 0.33 (29%) in optB88-vdW and 0.29 (25%) in RPBE. In rev-vdW-DF2, all of them were too strong. RPBE's error is mostly that of NH₃ and two alkanes, which it binds too weakly or not at all. In rev-vdW-DF2, 7 differences between them of over 0.2 eV (0.61 on average) were 25% off, and 100% had the right sign. So rev-vdW-DF2 missed our pass mark (0.2 eV and 25%, with differences under 50% off and 85% right in sign). Trends between faces are barely tested. No measured case had a halogen, a precursor or a large ligand, or was on Mo or a compound.", "A random 75 early fragments were searched again, about three times as hard and from another seed. In rev-vdW-DF2 that found a state over 0.1 eV lower (3% of a mean formation energy) in 6 of them, by at most 0.8 eV. The larger ones among them had had about 50 to 65 starts on PET-MAD, where later ones have 112."], "formation_energy_eV": {"reaction": "3 CH4(g) + NH3(g) → CH3N(CH)CH* + 5 H2(g)", "rev-vdW-DF2": 3.36, "r²SCAN+rVV10": 3.87, "optB88-vdW": 3.42, "RPBE": 4.99, "range": "1.63 eV, 42% of their mean size (0.51 eV without RPBE)", "signs": "agree"}, "in_rev-vdW-DF2": {"bonded": "C to 3 Ni (×2); N to 1 Ni", "bonds_to_the_slab_Å": {"C1–Ni(s)": [1.88, 2.08, 2.15], "N3–Ni(s)": [2.24], "C4–Ni(s)": [1.88, 2.08, 2.15]}, "own_bonds_Å": {"C1–H2": 1.11, "C1–N3": 1.4, "N3–C4": 1.4, "C4–H5": 1.11, "N3–C6": 1.47, "C6–H7": 1.1, "C6–H8": 1.1, "C6–H9": 1.1}, "bader_charge_e": -0.46, "bader_charges_e": {"C1": 0.04, "H2": 0.05, "N3": -1.06, "C4": 0.04, "H5": 0.05, "C6": 0.31, "H7": 0.04, "H8": 0.05, "H9": 0.04}, "work_function_eV": {"clean": 5.33, "with_it": 4.07}, "d_band_centre_of_the_bonded_atoms_when_clean_eV": -1.46, "moment_of_the_cell_μB": {"clean": 41.45, "with_it": 39.43}, "largest_move_of_a_slab_atom_Å": 0.09, "wavenumbers_cm-1": "81 84 101 234 245 275 319 384 600 603 639 657 842 987 1070 1103 1120 1279 1288 1397 1426 1439 2894 2899 2937 3015 3050", "poses_and_their_eV_above_it_on_the_structures_mesh": [["C to 3 Ni (×2); N to 1 Ni", 0.0], ["C to 3 Ni (×2); N to 1 Ni", 0.08], ["C to 2 Ni (×2); N to 1 Ni", 0.35]], "structure_Å": "C1 0.00 0.00 1.47; H2 -0.56 0.64 2.18; N3 0.38 -1.18 2.13; C4 1.21 -2.11 1.47; H5 1.49 -2.92 2.18; C6 -0.26 -1.56 3.39; H7 0.42 -2.19 3.97; H8 -1.19 -2.11 3.18; H9 -0.50 -0.65 3.96; Ni(s) -0.27 -1.56 0.02; Ni(s) -1.42 0.60 0.07; Ni(s) 1.05 0.66 0.06; Ni(s) 1.03 -3.64 0.08; Ni(s) 2.32 -1.53 0.06"}, "run_times": ["a search for a fragment's poses with the learned potential PET-MAD (73 atoms): 351 s on 16 vCPUs (AMD EPYC).", "relaxations with a learned potential, and not DFT (73 atoms): 22 s on one shared H100.", "rev-vdW-DF2 relaxation of a slab, 6 runs (64 to 73 atoms): 78 to 1,029 s each on 16 vCPUs (AMD EPYC, Intel Xeon).", "rev-vdW-DF2 single point on a slab, with a search for lower electronic states, 3 runs (64 to 73 atoms): 145 to 168 s each on 16 vCPUs (AMD EPYC, Intel Xeon).", "r²SCAN+rVV10 single point on a slab, with a search for lower electronic states, 2 runs (64 to 73 atoms): 550 to 743 s each on 16 vCPUs (AMD EPYC, Intel Xeon).", "optB88-vdW single point on a slab, with a search for lower electronic states, 2 runs (64 to 73 atoms): 158 to 215 s each on 16 vCPUs (AMD EPYC, Intel Xeon).", "RPBE single point on a slab, with a search for lower electronic states, 2 runs (64 to 73 atoms): 128 to 316 s each on 16 vCPUs (AMD EPYC, Intel Xeon).", "rev-vdW-DF2 force constants of an adsorbate by finite differences in the DFT code, 2 runs (73 atoms): 761 to 1,251 s each on 16 vCPUs (AMD EPYC, Intel Xeon)."]}